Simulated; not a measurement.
{"property": "adsorption energy", "adsorbate": "CF2", "adsorbate_name": "difluorocarbene", "adsorbate_formula": "CF2", "surface": "bare tetragonal W₂N(001), of the β-Mo₂N type", "series": ["Adsorption of CF2 on the bare (100) faces of cubic nitrides and carbides, changing the compound"], "definition": "The energy of the slab with one adsorbate, less those of the relaxed clean slab and the free adsorbate, so that a negative one means binding. It has no zero-point, thermal or spin–orbit term.", "method": "Plane-wave PAW DFT, with a dipole correction and Gaussian smearing of 0.2 eV, extrapolated to none. r²SCAN+rVV10 relaxed the slabs at a cutoff of 570 eV with a shifted 2×2 mesh, and their energies are single points with a Γ-centred 3×3 mesh. rev-vdW-DF2 and vdW-DF2 each relaxed the lowest structure and its references again, with no search of its own (so a looser form may be lower in it) and with the slab scaled to its own lattice, at 510 eV (570 for vdW-DF2). The free adsorbate is in a box, at Γ with 0.01 eV of smearing. The DFT code's cutoffs are the middle of a smooth edge, and its single points have its search for lower electronic states. The slab's runs have no spin.", "slab": "The slab was cut from the bulk crystal, with 4 atomic layers. The lowest 2 are held at the bulk's places. The best arrangements from annealing with the learned potential PET-MAD-S were at most 0.01 eV lower in DFT. Its cell has 64 W and 32 N, and one adsorbate on one side, which is 0.68 per nm².", "search": "The learned potential PET-MAD with D3 and another learned potential proposed poses from 208 starts and 24 further moves. DFT took a few steps in 13 trials, and went on to relax 5. The search was for the whole molecule, and didn't look for its reactions, whose products may lie much lower. Starts were put in contact, so a barrier may lie between the gas and a structure here.", "known_errors": "Against 5 measured energies of small molecules on RuO₂, IrO₂ and TiN, r²SCAN+rVV10 failed our check. It missed them by 0.47 eV on average (41% of their mean), mostly binding too strongly. The other methods' errors in the energies were 31% in rev-vdW-DF2, 17% in vdW-DF2 and 36% in RPBE. None of those adsorbates had F. Against the RPA on its own structures, on Cu, Ru, Mo and TiN, r²SCAN+rVV10 bound molecules more strongly by 0.42 eV on average (44%, in 38 cases), and atoms and radicals by 0.45 eV (12%, in 17). rev-vdW-DF2 did so by 21% and 13%. In 70 random cases, two searches that were at least as thorough as this one differed by over 0.05 eV in five (by up to 1.2 eV, or about 50%), and in a sixth only one of them found a minimum with the molecule whole. So a lower structure is missed in a few per cent or more. In 25 cases, 1.3 to 2 times the area moved the energy by 0.02 eV on average (1%), and 0.19 at most. On ten metallic faces two more held layers moved CO's and O's energies by 0.06 eV on average (2%), and by 0.13 at most.", "notes": ["This ordered crystal is a model of the cubic phase, whose N atoms are disordered.", "The energies here count from a higher, metastable form."], "adsorption_energy_eV": {"r²SCAN+rVV10": -3.09, "rev-vdW-DF2": -2.84, "vdW-DF2": -2.64}, "agreement": "The 3 functionals agree on the sign. They span 0.45 eV, or 15% of r²SCAN+rVV10's value.", "lower_product_from_another_start": {"about": "So in r²SCAN+rVV10 the whole adsorbate is at best metastable. The barrier to this wasn't calculated and may be high, and other products may lie lower.", "binding": "It is split into CF (bonded to the surface's W) and F (bonded to the surface's W). Within the adsorbate 1 C–F bond opened.", "energy_from_the_same_zero_eV": {"r²SCAN+rVV10": -5.32, "rev-vdW-DF2": -4.98, "vdW-DF2": -4.54}}, "in_r²SCAN+rVV10": {"geometry": {"about": "A bond here is a distance within 0.4 Å of the sum of two covalent radii, or 0.3 Å with H.", "binding": "Its C is bonded to 1 W of the surface.", "bonds_to_the_surface": {"adsorbate C (which had bonds to 2 F) to surface W (which had 3 N among its neighbours)": {"ang": [2.03], "bond_index_ICOBI": [1.07]}}, "height_of_its_lowest_C_over_the_outermost_N_and_W_ang": 2.0, "its_most_changed_bonds_free_and_adsorbed_ang": {"C–F": [[1.305, 1.333], [1.305, 1.333]]}, "angles_free_and_adsorbed_deg": {"at its bonded C": [[104.5], [105.2]]}, "largest_move_in_the_slab_but_for_H_ang": {"W": 0.11}, "shortest_distance_to_its_periodic_images_ang": 10.7}, "parts_of_the_energy_eV": {"straining_the_slab": 0.25, "straining_the_adsorbate": 0.04, "joining_the_two_in_those_shapes": -3.38}, "rVV10's_term_within_the_whole_eV": -0.18, "bader_charges_e": {"net_on_the_adsorbate's_atoms": -0.5, "at_its_closest_bonds_before_and_after": {"adsorbate C (which had bonds to 2 F)": [1.37, 0.87], "surface W (which had 3 N among its neighbours)": [1.0, 1.17]}}, "dipole_of_the_free_adsorbate_debye": 0.68, "work_function_clean_and_covered_eV": [3.88, 4.02], "d_band_centre_of_the_clean_site_from_the_fermi_level_eV": {"W": -0.34}, "vibrations": {"about": "Harmonic and unscaled. The slab is fixed. Modes against the surface are rough, and those under 100 cm⁻¹ aren't listed.", "free_per_cm": [1214, 1086, 669], "adsorbed_per_cm": [1160, 1067, 648, 537, 291, 270], "change_of_zero_point_energy_on_adsorption_eV": 0.07}, "other_relaxed_structures": [{"binding": "Its C is bonded to 2 W of the surface; 1 of its F is bonded to 1 W of the surface.", "closest_bonds": ["adsorbate C (which had bonds to 2 F) to surface W (which had 2 N among its neighbours), 2.08 Å", "adsorbate C (which had bonds to 2 F) to surface W (which had 3 N among its neighbours), 2.28 Å"], "energy_from_the_same_zero_eV": -2.9}], "structure": {"about": "In Å, from the slab's nearest atom, with z along the outward normal.", "cell_ang": [[12.103, 0.0, 0.0], [0.0, 12.103, 0.0], [0.0, 0.0, 23.0]], "adsorbate": ["C 0.00 0.00 2.03", "F 0.75 0.75 2.84", "F -0.75 -0.74 2.84"], "nearest_atoms_of_the_slab": ["W 0.00 0.00 0.00", "N -1.54 -1.55 0.10", "N 1.55 1.55 0.10", "W -3.03 -0.01 -0.21", "W 0.01 3.03 -0.21", "W 3.03 0.02 -0.21", "W -0.01 -3.03 -0.21", "N 0.00 0.00 -2.17", "W 3.08 3.08 -0.10", "W -3.07 -3.07 -0.10"]}}, "as_the_other_functionals_relaxed_it": {"rev-vdW-DF2": {"lattice_longer_by_percent": 0.4, "bond_from_its_C_to_W_ang": 2.05}, "vdW-DF2": {"lattice_longer_by_percent": 2.9, "bond_from_its_C_to_W_ang": 2.07, "note": "Relaxed again without the adsorbate, its slab ended 0.08 eV below its first form in this functional, and its energies count from that lower one."}}, "orbital_levels_from_the_vacuum_eV": {"about": "An empty level within 1.2 eV of the vacuum is left out.", "r²SCAN+rVV10": {"free_adsorbate": {"highest_filled": -7.59, "lowest_empty": -3.33}}}, "runs_below": "They are those on the slab with its adsorbate, and any that ran out of memory. The references' had like inputs, and are left out with their warnings. The first steps were stopped after six on purpose, which the DFT code can call a failure.", "run_times": ["relaxations with a learned potential, and not DFT (99 atoms): 18 s on one shared H100.", "search for poses with the learned potential PET-MAD-S 1.6.0 and D3 (99 atoms): 884 s on 16 vCPUs (AMD EPYC).", "r²SCAN+rVV10 first steps from several poses in the DFT code, 4 runs (99 atoms): 374 to 2,211 s each on 8 vCPUs (AMD EPYC, Intel Xeon).", "r²SCAN+rVV10 relaxation, 3 runs (99 atoms): 302 to 952 s each on 8 vCPUs (Intel Xeon).", "r²SCAN+rVV10 forces at displaced structures, for vibrations, in the DFT code (99 atoms): 2,898 s on 8 vCPUs (Intel Xeon).", "r²SCAN+rVV10 single point, 3 runs (99 atoms): 522 to 1,415 s each on 16 vCPUs (Intel Xeon).", "rev-vdW-DF2 relaxation, 2 runs (99 atoms): 437 to 473 s each on 8 vCPUs (Intel Xeon).", "rev-vdW-DF2 single point, 2 runs (99 atoms): 102 to 472 s each on 16 vCPUs (Intel Xeon).", "vdW-DF2 relaxation, 2 runs (99 atoms): 440 to 654 s each on 8 vCPUs (AMD EPYC, Intel Xeon).", "vdW-DF2 single point, 2 runs (99 atoms): 90 to 229 s each on 16 vCPUs (AMD EPYC, Intel Xeon)."]}